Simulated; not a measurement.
{"series": "Bi in place of P at the dislocations of GaP", "what_changes": "the dislocation", "about": "These values are gathered from the members' own records, and the series may have further members that aren't given here. A pair of members is compared in the methods that have both. The methods disagree on it if two put it in opposite orders, each by more than any stated margin, and it's otherwise too close to tell if one is within that margin. Signs are counted likewise. A percentage is null where the mean size is within the margin. Agreement between methods doesn't show that they're right.", "quantities": [{"quantity": "the binding energy at the best place found, with the Fermi level at mid-gap unless a note says otherwise, in eV (positive for attraction)", "methods_and_checks": ["Plane-wave PAW DFT, on periodic arrays of dislocations 1 to 4 nm apart. r²SCAN relaxed the structures, and the other methods are single points. This kind of calculation missed its small check against measurements. In Si, r²SCAN binds neutral O 44% and neutral B 90% more strongly than measured, and neutral Au 53% more weakly, though measurements average over sites. A weaker check of sites, mostly against images of nitride alloys, passed with 9 of 10: in eight cases in GaN, AlN and diamond (four from one experiment) r²SCAN puts the solute on the observed side of the core, as its size alone would, and in GaN it picks the dislocation that gathers more Al, but not the one that gathers more Mg. Binding energies in other hosts, and the charge levels, are unchecked."], "members": [{"member": "90° Shockley partial (Ga core; double period)", "r²SCAN": 0.87, "HSE06": 0.86, "dielectric-dependent r²SCAN hybrid": 0.88}, {"member": "90° Shockley partial (P core; double period)", "note": "In r²SCAN the clean cell would itself take up charge at that Fermi level, so the neutral line isn't the true reference there.", "r²SCAN": 0.68, "HSE06": 0.65, "dielectric-dependent r²SCAN hybrid": 0.66}, {"member": "30° Shockley partial (Ga core)", "r²SCAN": 0.52, "HSE06": 0.51, "dielectric-dependent r²SCAN hybrid": 0.53}, {"member": "30° Shockley partial (P core)", "r²SCAN": 0.45, "HSE06": 0.42, "dielectric-dependent r²SCAN hybrid": 0.44}, {"member": "perfect 60° dislocation (Ga core)", "r²SCAN": 1.21, "HSE06": 1.19, "dielectric-dependent r²SCAN hybrid": 1.23}, {"member": "perfect 60° dislocation (P core)", "r²SCAN": 0.79, "HSE06": 0.78, "dielectric-dependent r²SCAN hybrid": 0.8}, {"member": "Lomer edge dislocation (Ga core)", "note": "Its record lists doubts.", "r²SCAN": 1.61, "HSE06": 1.59, "dielectric-dependent r²SCAN hybrid": 1.63}, {"member": "Lomer edge dislocation (P core)", "note": "Its record lists doubts.", "r²SCAN": 0.83, "HSE06": 0.81, "dielectric-dependent r²SCAN hybrid": 0.83}, {"member": "perfect screw dislocation (glide set)", "r²SCAN": 0.62, "HSE06": 0.6, "dielectric-dependent r²SCAN hybrid": 0.62}], "agreement": {"margin": 0.03, "all methods": {"on_each_member's_sign": {"agree": 9, "disagree": 0}, "on_each_pair's_order": {"agree": 35, "disagree": 0, "too_close_to_tell": 1}}, "HSE06 against r²SCAN": {"on_each_member's_sign": {"agree": 9, "disagree": 0}, "on_each_pair's_order": {"agree": 35, "disagree": 0, "too_close_to_tell": 1}, "mean_difference": -0.0189, "mean_absolute_difference_as_percent_of_the_mean_size": 2.2, "mean_absolute_difference_in_changes_between_members_as_percent_of_their_mean_size": 2.2}, "dielectric-dependent r²SCAN hybrid against r²SCAN": {"on_each_member's_sign": {"agree": 9, "disagree": 0}, "on_each_pair's_order": {"agree": 35, "disagree": 0, "too_close_to_tell": 1}, "mean_difference": 0.00444, "mean_absolute_difference_as_percent_of_the_mean_size": 1.3, "mean_absolute_difference_in_changes_between_members_as_percent_of_their_mean_size": 3.8}}}]}